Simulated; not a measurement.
{"formula": "Ac4CuO7", "space_group": "C2/m", "property": "orbital make-up of the electronic states", "method": {"name": "r²SCAN+U (U = 3 eV on Cu), with Löwdin's projections of the states", "program": "our DFT code", "known_error": "In our tests on eleven compounds of Cr to Ni, VASP's U, which acts on other orbitals than our DFT code's, gave the d states 1 to 9 points more of the valence edge, in one made the lowest empty state another band's, and moved the d states' centre up by up to 0.4 eV and the anion's p down by up to 0.6 in the five where those were compared, while another choice of orbitals often changes a share by 10 to 60% of itself."}, "notes": ["Our DFT code projects the states on free atoms' orbitals, made orthogonal by Löwdin's method, and our own script averages over energy, so counts and shares are approximate.", "A shell's centre is the mean energy of the middle 80% of its filled states, over all its element's atoms, and its marks are the means around their 10% and 90% points. Its count includes its share of the bonds, so a formally empty shell has one too.", "What a shell has below the lowest energy that is counted, as in the 2s bands of N, O and F, is left out, so its count can be short.", "Energies are from the valence-band top, and states are counted down to −12 eV. A shell may have gaps between its marks, so its centre is a mean and needn't be a level. Weight in a distant band can pull a mark far out, and the centre too.", "The U lowers the filled states of the shell that it acts on and raises the empty ones, so these figures depend on its size.", "The shares of the highest filled and the lowest empty state are means over any states that are degenerate with them. Those within 0.3 eV can differ, since a flatter band nearby can outweigh that state.", "The rest of the states lies in shells that aren't named, such as most elements' outer s, or in no orbital, as between the atoms. Most metals' empty p shells aren't projected on, so their neighbours' counts and shares take in part of that weight.", "The d shell of Ac is wide enough to take in part of the neighbours' states, so its weight in the filled states can be too high.", "The f shell of Ac is empty in the free atom, so its count is mixed in from other states, and its weight in the filled states depends much on the projection.", "The values leave out spin–orbit coupling.", "The remaining notes are on the crystal's structure and ground state.", "In our tests on ten oxides and oxychlorides of divalent Cu, the gap in r²SCAN with a U missed measured ones by 0.4 eV on average, and was from 1.0 too narrow to 0.4 too wide.", "r²SCAN+U can choose the wrong magnetic order, or give one to a crystal that really has none."], "caution": "The crystal's structure or ground state is in some doubt; see the notes after the results.", "structure": {"cell": {"a": 13.865, "b": 4.176, "c": 9.504, "beta": 132.93}, "sites": [["Cu", "2a", 0, 0, 0], ["Ac", "4i", 0.2573, 0, 0.8512], ["Ac", "4i", 0.4181, 0, 0.6207], ["O", "2b", 0, 0.5, 0], ["O", "4i", 0.0801, 0, 0.8969], ["O", "4i", 0.2057, 0, 0.5574], ["O", "4i", 0.3665, 0, 0.2974]], "relaxed_in": "r²SCAN+U (U = 3 eV on Cu)", "starting_structure": "a calculated one from the Alexandria database"}, "values": {"filled_shells": {"Cu 3d": {"electrons_per_atom": 9.3, "centre_eV": -3.74, "lower_mark_eV": -5.0, "upper_mark_eV": -1.7}, "Ac 6d": {"electrons_per_atom": 1.1, "centre_eV": -2.21, "lower_mark_eV": -3.7, "upper_mark_eV": -1.2}, "Ac 5f": {"electrons_per_atom": 0.4, "centre_eV": -1.64, "lower_mark_eV": -3.7, "upper_mark_eV": -0.7}, "O 2p": {"electrons_per_atom": 4.7, "centre_eV": -1.73, "lower_mark_eV": -3.5, "upper_mark_eV": -0.7}}, "shares_within_0.3_eV_of_the_valence_band_top_percent": {"O 2p": 72, "Cu 3d": 19, "Ac 6d": 2, "Ac 5f": 2, "the rest": 5}, "shares_within_0.3_eV_of_the_conduction_band_bottom_percent": {"Cu 3d": 50, "O 2p": 40, "Ac 6d": 2, "Ac 5f": 1, "the rest": 6}, "shares_of_the_highest_filled_state_percent": {"O 2p": 75, "Cu 3d": 18, "Ac 5f": 1, "Ac 6d": 1, "the rest": 5}, "shares_of_the_lowest_empty_state_percent": {"Cu 3d": 53, "O 2p": 36, "Ac 6d": 3, "Ac 5f": 1, "the rest": 7}}, "ground_state": {"method": "r²SCAN+U", "program": "our DFT code", "energy_above_hull_meV_per_atom": 5, "magnetic_order": "antiferromagnetic"}, "notes_on_the_results": {"notes": ["The remaining notes are on the crystal's structure and ground state.", "The electrons with a U may settle in several states, and this is the lowest that a search found in this cell."]}, "run_times": {"this_property": ["Our DFT code, r²SCAN+U single point with density of states (24 atoms, 4×4×4 k-mesh, 448-point k-mesh for the density of states, spin-polarised): 6.3 min on 16 vCPUs (Intel Xeon)."]}}